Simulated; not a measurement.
{"formula": "YNiAuIn", "space_group": "F-43m", "property": "optical response and colour of a metal", "method": {"name": "r²SCAN", "program": "dft", "known_error": "In our tests on 21 metals, its reflectance near 633 nm missed the measured one by 4 percentage points in the median, but by 19 to 28 in copper, TiN and AuAl₂, and in an earlier test by 38 in VN."}, "notes": ["The spectrum is that of independent particles, without local fields or spin–orbit coupling. The free electrons' damping isn't calculated, but taken as 0.1 eV. The transitions between bands are smeared by 0.1 eV, and their lifetimes, which would smooth peaks and dips, are left out.", "A reflectance is a flat surface's at normal incidence, and the colour is that of its mirror reflection in daylight. They and ε are means over polarisations. The film is free-standing and has that mean ε, and the sunlight is AM1.5G. The sphere is far smaller than the wavelength, and a value for a range is a mean over photon energy.", "r²SCAN puts the filled d bands of Au too high, so any transitions from them begin too low, in a true metal by some tenths of an eV.", "The lowest plasmon is taken as the first energy at which ε₁ rises through zero with an ε₂ under 2, or under 5 if that zero is sharp. The strongest peak of energy loss can lie far higher. Over 8 eV ε₁ often grazes zero, so the plasmon can be many eV wide, and another zero could have counted. Its energy hasn't been tested against measurement."], "values": {"unscreened_plasma_energy_of_free_electrons_eV": 5.56, "lowest_plasmon_eV": 12.76, "interband_onset_eV": null, "reflectance_percent": {"450 nm": 38, "550 nm": 59, "633 nm": 63, "650 nm": 64}, "permittivity_at_633_nm": {"ε1": -8.6, "ε2": 12}, "interband_ε2": {"0.5 eV": 95, "0.75 eV": 44, "1 eV": 23, "1.25 eV": 17, "1.5 eV": 17, "2 eV": 11, "3 eV": 6.8, "5 eV": 9.0}, "plasmonic_quality_−ε1/ε2_at_633_nm": 0.71, "colour_CIELAB": {"L*": 81, "a*": -2, "b*": 19, "C*": 19}, "sunlight_absorbed_by_an_opaque_piece_percent": 35, "daylight_through_a_10_nm_film_percent": 40, "absorption_of_a_small_sphere_in_water_um2_per_um3": {"400 to 700 nm": 28, "700 to 1350 nm": 5.2}, "mean_interband_ε2_from_800_to_2500_nm": 33}, "structure": {"cell": {"a": 6.73}, "sites": [["Y", "4a", 0, 0, 0], ["Ni", "4c", 0.25, 0.25, 0.25], ["Au", "4d", 0.75, 0.75, 0.75], ["In", "4b", 0.5, 0.5, 0.5]], "relaxed_in": "r²SCAN", "starting_structure": "a calculated one from the Alexandria database"}, "ground_state": {"method": "r²SCAN", "program": "dft", "energy_above_hull_meV_per_atom": 156, "magnetic_order": "none"}, "notes_on_the_results": {"notes": ["The mean ε₁ first rises through zero at 2.84 eV, but with an ε₂ of 6.3 that is too damped to count as a plasmon. The lowest zero that is sharp, or has little loss, is the plasmon at 12.76 eV.", "Up to 8 eV, the mean ε₂ of the transitions between bands has a local peak of 11 at 3.8 eV. It is already over 1 at 0.3 eV, the lowest energy that is looked at, so no onset is given. A clear window, in which it stays under 1 just above the plasmon, is looked for only where the plasmon lies under 5 eV.", "Between 0.5 and 5 eV, a small sphere of it in water absorbs with its most prominent peak at 2.67 eV, where its cross-section for each volume is 40 μm² per μm³ and ε is −1.8 + 6.6i. By 5 eV that cross-section has risen further, to 56. The sphere's plasmon needs ε₁ near −3.5 and a small ε₂."]}, "run_times": {"this_property": ["r²SCAN single point with independent-particle optics (4 atoms, 9×9×9 k-mesh, 65 bands, k·p interpolation between the k-points): 30 s on 4 vCPUs (Intel Xeon)."]}}